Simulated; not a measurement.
{"formula": "Ca5La", "space_group": "P4/mmm", "property": "orbital make-up of the electronic states", "method": {"name": "r²SCAN, with Löwdin's projections of the states", "program": "our DFT code", "known_error": "In our tests on 61 crystals, our DFT code and VASP agreed within 0.05 eV on a centre and 1 point on a share nine times in ten, but another choice of orbitals often changes a share by 10 to 60% of itself, and typically moves a centre by 0.1 eV, or by 0.3 for an early metal's d and 0.7 for a metal's p."}, "notes": ["Our DFT code projects the states on free atoms' orbitals, made orthogonal by Löwdin's method, and our own script averages over energy, so counts and shares are approximate.", "A shell's centre is the mean energy of the middle 80% of its filled states, over all its element's atoms, and its marks are the means around their 10% and 90% points. Its count includes its share of the bonds, so a formally empty shell has one too.", "Energies are from the Fermi level, and states are counted down to −12 eV, or −17 for La 5d. A shell may have gaps between its marks, so its centre is a mean and needn't be a level. Weight in a distant band can pull a mark far out, and the centre too.", "Densities of states are of both spins, and are converged to about 5%, except beside narrow peaks and in dips. Those at the Fermi level are averaged over about 0.1 eV, so beside a steep edge they take in its tail.", "The rest of the states lies in shells that aren't named, such as most elements' outer s, or in no orbital, as between the atoms. Most metals' empty p shells aren't projected on, so their neighbours' counts and shares take in part of that weight.", "The empty d shell of Ca is projected on for the shares, and not for the counts.", "The d shells of Ca and La are wide enough to take in part of the neighbours' states, so their weight in the filled states and at the Fermi level can be too high.", "The f shell of La is empty in the free atom, so its count is mixed in from other states, and its weight in the filled states and at the Fermi level depends much on the projection.", "The remaining notes are on the crystal's structure and ground state.", "r²SCAN can give a metal moments that are too large, or that the real one lacks, and can choose the wrong order."], "caution": "The crystal's structure or ground state is in some doubt; see the notes after the results.", "values": {"filled_shells": {"La 5d": {"electrons_per_atom": 2.7, "centre_eV": -0.73, "lower_mark_eV": -1.6, "upper_mark_eV": -0.2}, "La 4f": {"electrons_per_atom": 0.1, "centre_eV": -0.39, "lower_mark_eV": -1.0, "upper_mark_eV": -0.1}}, "states_at_the_fermi_level_per_eV_per_atom": 1.1, "mean_states_per_eV_per_atom_in_ranges_from_the_fermi_level": {"−1.5 to 0 eV": 0.93, "−0.3 to 0 eV": 1.17, "0 to 0.3 eV": 1.08, "0 to 1.5 eV": 1.67}, "shares_at_the_fermi_level_percent": {"Ca 3d": 50, "La 5d": 19, "La 4f": 2, "the rest": 29}, "states_at_the_fermi_level_per_eV_per_atom_of_its_element": {"Ca 3d": 0.66, "La 5d": 1.27, "La 4f": 0.12}}, "structure": {"cell": {"a": 3.956, "c": 16.32}, "sites": [["Ca", "1a", 0, 0, 0], ["Ca", "2g", 0, 0, 0.3377], ["Ca", "2h", 0.5, 0.5, 0.1694], ["La", "1d", 0.5, 0.5, 0.5]], "relaxed_in": "r²SCAN", "starting_structure": "a calculated one from the Alexandria database"}, "ground_state": {"method": "r²SCAN", "program": "our DFT code", "energy_above_hull_meV_per_atom": 34, "magnetic_order": "ferromagnetic"}, "notes_on_the_results": {"notes": ["Within 1.5 eV of the Fermi level the density of states, per eV and atom and averaged over about 0.1 eV, is highest (2.55) at the upper end of that range. Within 1.5 eV of the Fermi level it is lowest (0.56) at the lower end of that range.", "The remaining notes are on the crystal's structure and ground state.", "Another structure of this formula, one from Alexandria in space group P-6m2, lies 29 meV per atom below the crystal."]}, "run_times": {"this_property": ["Our DFT code, r²SCAN single point with density of states, 2 runs (6 atoms, 243 k-points, 1,156-point k-mesh for the density of states, spin-polarised): 40 to 56 s each on 16 vCPUs (Intel Xeon).", "Of these, the runs added for the analysis of the shells (methods run: r²SCAN) used 15 vCPU-minutes.", "Of these, the runs added for the analysis of the Fermi level (methods run: r²SCAN) used 11 vCPU-minutes.", "A calculation may also rest on runs that weren't added for it."]}}